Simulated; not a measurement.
{"formula": "MgFeGe", "space_group": "Pnma", "property": "electric field gradients and quadrupole couplings", "method": {"name": "r²SCAN", "program": "dft", "known_error": "In our tests on 74 crystals, none a known magnet or with a U, 83 quadrupole couplings lay typically 10% from the measured ones, but small ones can be far off, and in four salts with nearly degenerate d orbitals Fe's Mössbauer splittings were mostly 1.6 to 3 times too large."}, "notes": ["The gradients are for atoms at rest. Vzz is the tensor's principal value of largest size. A coupling is the size of eQVzz/h, for the isotope's tabulated quadrupole moment Q (Stone, IAEA, INDC(NDS)-0833, 2021).", "The gradients are those of the magnetic state, whose order, uneven filling of the orbitals or slight distortion can give a site a gradient or an asymmetry that the structure's symmetry forbids. Where it makes a site's atoms differ, the largest is given. An NQR line leaves out the hyperfine field of that order, which would split it.", "The remaining notes are on the crystal's structure and ground state.", "r²SCAN puts the magnetic metals Cr, Fe and Co too low in energy beside many of their compounds, so one that has been made can seem unstable, most of all where that element is among its competing phases.", "r²SCAN can give a metal moments that are too large, or that the real one lacks, and can choose the wrong order."], "caution": "Some of these results are doubtful; see the notes after them.", "values": {"sites": {"Mg": {"Vzz_1e21_V_per_m2": 0.76, "asymmetry": 0.78, "Vzz_axis": "at 82° to its shortest bond (to Ge)", "isotope": "25Mg", "quadrupole_coupling_size_MHz": 3.68, "highest_NQR_line_MHz": 1.01}, "Fe": {"Vzz_1e21_V_per_m2": -3.39, "asymmetry": 0.6}, "Ge": {"Vzz_1e21_V_per_m2": 5.47, "asymmetry": 0.84, "isotope": "73Ge", "quadrupole_coupling_size_MHz": 25.9, "highest_NQR_line_MHz": 4.06}}}, "structure": {"cell": {"a": 6.74, "b": 3.963, "c": 7.305}, "sites": [["Mg", "4c", 0.0183, 0.25, 0.1756], ["Fe", "4c", 0.1244, 0.25, 0.5495], ["Ge", "4c", 0.2698, 0.25, 0.8712]], "relaxed_in": "r²SCAN", "starting_structure": "a guess, made by putting other elements into another crystal's structure, and relaxing or resizing it with learned potentials"}, "ground_state": {"method": "r²SCAN", "program": "dft", "energy_above_hull_meV_per_atom": 104, "magnetic_order": "antiferromagnetic"}, "notes_on_the_results": {"notes": ["At Fe and Ge, a coarser mesh of k-points may change the gradient by up to a quarter, or by 0.04 × 10²¹ V/m² where it is small.", "Where the asymmetry is near 1, Vzz's sign and axis say little.", "The remaining notes are on the crystal's structure and ground state.", "Another structure of this formula, one built by analogy with a form of MgCoGe, in space group P4/nmm, lies 61 meV per atom below the crystal.", "In its magnetic order, a distortion strains the crystal by up to 2.7% and shifts atoms by up to 0.09 Å, which is averaged out in the structure that is given."]}, "run_times": {"this_property": ["r²SCAN single point with electric field gradients, 2 runs (24 atoms, spin-polarised): 1.8 min (240 k-points) and 2.7 min (480 k-points) on 16 vCPUs (Intel Xeon)."]}}